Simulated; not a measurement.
{"material": "amorphous SiO₂/largely crystalline HfO₂ with an oxide layer of 75% Ca and 25% Mg", "family": "dipole layers between amorphous silica and largely crystalline hafnia", "design": {"dopant": "Ca", "codopant": "Mg", "share": 25}, "added_cations_1e14_per_cm2": {"Ca": 5.44, "Mg": 1.81}, "method": "Learned potentials made this structure. NEP89 quenched the two films, and PET-MAD relaxed them, and then, with every mass set to 25 u, melted the middle of the stack at 5000 K, held it at 3200 K for 4.5 ps, cooled it to 1400 K in 9 ps and then to 100 K, and relaxed it. r²SCAN at 500 eV (PAW, Γ point, dipole correction) then relaxed it for up to 12 steps, towards 0.12 eV/Å. Atoms tagged 0 stayed where the potentials put them, and those tagged 2 moved as one body. The undoped stacks' and crystalline oxides' values were calculated beforehand in the DFT code, with the same PAW files. A threshold shift is the vacuum step of a blank, which is the same stack with a layer of HfO₂, less this stack's.", "check_against_measurements": "This method missed its check: for six elements, differences between mean shifts were 0.32 V off, where 0.25 was allowed and predicting no change gives 0.44. That supports a large change's direction, and not its size. The other quantities are unchecked. No measured shift was compared for Ca.", "limits": "There is no silicon channel, gate metal or fixed charge, and the layer was put at the interface by hand. The potentials have no explicit long-range electrostatics. PET-MAD's energies favour large dipoles more than r²SCAN's do, so it probably exaggerates differences between layers. The slab's free faces can set its gap. The melt's height is fixed by an assumed volume for each oxide, which the added thickness mostly repeats.", "note": "This is one small glass. Its step scatters from glass to glass by 0.6 to 1.2 V, depending on the layer, so only the mean of many is a prediction. A state's shares are as the DFT code divides it among the atoms, and another division would give other shares.", "zero_of_the_shifts": "The blank only adds HfO₂ to HfO₂, which should shift nothing, yet its vacuum step lies 0.26 ± 0.05 V from that of the stack with no layer, for an unknown cause. So the zero of these shifts is unsure by about that much, and those from the blank were mostly more negative than the measured ones.", "threshold_shift_of_all_cells_V": {"mean": -0.756, "standard_error": 0.079, "cells": 127, "mean_from_the_stack_with_no_layer": -0.495}, "r2SCAN": {"vacuum_step_hafnia_less_silica_eV": -1.684, "slab_gap_eV": 4.134, "highest_filled_state_shares": {"O": 0.94, "Si": 0.05, "Hf": 0.0, "Ca": 0.02, "Mg": 0.0}, "lowest_empty_state_shares": {"O": 0.4, "Si": 0.0, "Hf": 0.6, "Ca": 0.0, "Mg": 0.0}, "threshold_shift_V": 0.394, "largest_force_left_eV_per_angstrom": 0.089, "dopants": {"Ca": {"effective_coordination_number": 4.92, "oxygen_bond_angstrom": 2.342, "share_of_its_oxygens_on_Si": 0.52, "share_of_its_oxygens_on_Hf": 0.6}, "Mg": {"effective_coordination_number": 3.95, "oxygen_bond_angstrom": 2.01, "share_of_its_oxygens_on_Si": 0.5, "share_of_its_oxygens_on_Hf": 0.62}}, "Si_O_Si_bridges": 42, "oxygens_on_one_Si": 13, "O_O_bonds": 0}, "structure_from_the_learned_potentials": {"cell_angstrom": [10.5, 10.5, 29.0], "elements": "O Si O Si O O O Si Si Si Si O O O O O O O Si O O O O O O O O Si Si O O O Si Si Si Si O O O O O Si O Si Si O O Si O O O Si Si Si O O Si O O O O O O O O O O Si Si O O Si O O O Hf Hf O O O O Hf Hf O O Hf O O O Hf Hf O Hf O O O O O O Hf Hf Hf O Hf Hf O O O O O O O O O Hf Hf Hf O O O O Hf Hf O O O Hf O O Hf O Hf Hf O Hf O O O O Hf O O O O Ca Mg Mg O Ca O Ca O Ca O O O O O Ca Ca", "tags": "0001110010001000011100110010001011000011000011100001111111001111101111101221112211222212211111211122221112111111111222212222221111212121221222221111111111111111", "positions_angstrom": [[5.39, 8.342, 6.121], [2.246, 3.444, 6.205], [2.34, 6.485, 8.189], [2.397, 8.78, 11.818], [8.916, 5.332, 10.882], [5.621, 9.485, 13.385], [1.194, 2.421, 5.487], [0.856, 8.887, 6.704], [7.68, 4.434, 10.343], [4.861, 2.137, 6.82], [2.404, 6.354, 6.56], [0.125, 1.775, 7.812], [9.542, 9.448, 10.781], [1.341, 10.381, 6.266], [5.27, 7.155, 8.437], [6.27, 3.005, 6.832], [5.158, 4.375, 8.68], [5.384, 2.284, 10.64], [1.748, 1.26, 11.551], [6.086, 6.966, 12.762], [3.773, 2.955, 5.912], [7.704, 4.504, 8.715], [9.138, 9.699, 13.48], [3.251, 3.772, 10.299], [3.962, 6.274, 6.191], [1.108, 8.76, 8.301], [2.443, 7.998, 10.423], [6.443, 4.4, 7.684], [5.823, 9.786, 6.735], [7.312, 9.922, 6.146], [7.351, 0.364, 10.508], [1.628, 7.661, 5.965], [6.026, 5.331, 12.608], [10.072, 5.686, 16.289], [0.986, 2.712, 8.792], [5.941, 8.342, 9.292], [6.418, 5.698, 6.692], [5.719, 9.681, 8.364], [2.713, 10.373, 11.628], [0.879, 8.665, 12.481], [4.353, 1.982, 8.371], [0.433, 1.247, 6.309], [5.031, 0.62, 6.261], [8.786, 10.09, 6.699], [10.143, 9.812, 12.254], [5.278, 8.524, 10.782], [3.567, 8.09, 12.706], [1.553, 7.498, 9.203], [9.752, 8.802, 6.436], [9.444, 0.815, 5.847], [1.853, 4.984, 5.87], [7.983, 4.08, 14.667], [10.494, 5.208, 10.448], [5.203, 8.272, 12.4], [8.79, 2.642, 14.552], [2.491, 2.192, 12.615], [6.816, 1.748, 11.19], [6.636, 1.508, 12.771], [0.121, 3.906, 9.44], [8.699, 10.322, 8.314], [7.542, 8.329, 9.569], [6.318, 5.034, 11.028], [4.693, 4.856, 13.35], [0.291, 6.625, 9.704], [1.497, 1.737, 10.024], [2.088, 3.343, 7.804], [0.747, 5.263, 11.879], [8.302, 9.773, 9.776], [4.463, 3.146, 9.53], [7.908, 2.9, 10.818], [9.146, 5.213, 14.887], [5.295, 6.881, 6.835], [0.432, 0.565, 15.707], [7.79, 0.555, 23.508], [7.462, 9.305, 21.695], [4.866, 5.964, 19.414], [7.575, 0.511, 17.84], [0.979, 7.557, 19.846], [10.231, 0.56, 23.458], [4.934, 9.312, 21.499], [3.76, 0.435, 19.036], [2.007, 4.239, 17.912], [1.1, 4.055, 21.984], [2.54, 4.054, 23.51], [4.981, 7.56, 23.457], [8.936, 5.805, 23.084], [8.743, 5.559, 17.359], [7.79, 4.055, 23.513], [2.213, 2.305, 21.696], [10.13, 2.202, 19.372], [5.653, 9.56, 15.527], [2.839, 5.843, 16.73], [7.258, 4.027, 17.95], [4.0, 0.114, 15.497], [2.54, 0.554, 23.51], [0.562, 4.276, 16.107], [0.951, 2.35, 17.757], [0.819, 0.547, 19.848], [7.462, 2.306, 21.697], [3.685, 5.804, 23.085], [3.686, 9.304, 23.084], [6.35, 4.057, 21.985], [8.948, 9.428, 17.489], [9.783, 5.776, 19.446], [10.141, 9.284, 19.266], [2.212, 9.305, 21.696], [0.517, 5.932, 17.834], [6.08, 7.576, 19.881], [8.692, 4.015, 19.443], [0.813, 4.036, 19.755], [7.327, 4.648, 13.309], [5.866, 4.067, 19.786], [8.849, 2.272, 17.445], [3.576, 3.046, 18.078], [4.859, 2.156, 19.33], [1.099, 0.555, 21.985], [8.936, 2.306, 23.086], [10.231, 4.06, 23.454], [10.185, 2.312, 21.5], [7.256, 0.288, 15.718], [7.791, 7.555, 23.509], [1.1, 7.555, 21.982], [8.936, 9.305, 23.084], [2.54, 7.554, 23.508], [10.184, 9.314, 21.498], [10.184, 5.814, 21.499], [4.992, 9.405, 19.399], [3.913, 7.888, 18.615], [8.87, 0.55, 19.417], [2.115, 7.27, 18.089], [2.212, 5.804, 21.695], [10.254, 2.331, 16.033], [6.35, 7.555, 21.984], [6.226, 0.548, 19.862], [6.349, 0.555, 21.983], [6.302, 2.214, 17.922], [7.463, 5.804, 21.698], [10.231, 7.56, 23.455], [8.929, 7.556, 19.402], [3.685, 2.304, 23.086], [4.935, 2.311, 21.502], [4.98, 4.059, 23.457], [4.981, 0.557, 23.456], [4.934, 5.814, 21.5], [9.953, 6.621, 13.283], [10.33, 9.175, 16.074], [8.004, 0.802, 13.985], [5.988, 5.627, 17.798], [7.368, 7.545, 17.637], [5.86, 7.651, 15.784], [4.913, 5.664, 15.696], [0.311, 0.779, 12.159], [2.401, 0.537, 17.206], [2.946, 5.55, 19.219], [10.398, 7.17, 15.613], [6.089, 9.579, 17.698], [6.912, 4.061, 15.863], [1.13, 9.024, 17.668], [4.354, 1.016, 13.282], [2.773, 4.364, 12.261]]}, "structure_after_r2SCAN": {"cell_angstrom": [10.5, 10.5, 29.0], "elements": "O Si O Si O O O Si Si Si Si O O O O O O O Si O O O O O O O O Si Si O O O Si Si Si Si O O O O O Si O Si Si O O Si O O O Si Si Si O O Si O O O O O O O O O O Si Si O O Si O O O Hf Hf O O O O Hf Hf O O Hf O O O Hf Hf O Hf O O O O O O Hf Hf Hf O Hf Hf O O O O O O O O O Hf Hf Hf O O O O Hf Hf O O O Hf O O Hf O Hf Hf O Hf O O O O Hf O O O O Ca Mg Mg O Ca O Ca O Ca O O O O O Ca Ca", "tags": "0001110010001000011100110010001011000011000011100001111111001111101111101221112211222212211111211122221112111111111222212222221111212121221222221111111111111111", "positions_angstrom": [[5.39, 8.342, 6.121], [2.246, 3.444, 6.205], [2.34, 6.485, 8.189], [2.458, 8.776, 11.78], [8.935, 5.352, 10.863], [5.738, 9.487, 13.229], [1.194, 2.421, 5.487], [0.856, 8.887, 6.704], [7.718, 4.429, 10.322], [4.861, 2.137, 6.82], [2.404, 6.354, 6.56], [0.125, 1.775, 7.812], [9.589, 9.411, 10.733], [1.341, 10.381, 6.266], [5.27, 7.155, 8.437], [6.27, 3.005, 6.832], [5.158, 4.375, 8.68], [5.424, 2.284, 10.604], [1.784, 1.251, 11.527], [6.09, 6.922, 12.661], [3.773, 2.955, 5.912], [7.704, 4.504, 8.715], [9.212, 9.594, 13.418], [3.264, 3.751, 10.304], [3.962, 6.274, 6.191], [1.108, 8.76, 8.301], [2.482, 7.961, 10.405], [6.443, 4.4, 7.684], [5.823, 9.786, 6.735], [7.312, 9.922, 6.146], [7.396, 0.352, 10.518], [1.628, 7.661, 5.965], [6.056, 5.294, 12.482], [10.246, 5.603, 15.979], [0.986, 2.712, 8.792], [5.941, 8.342, 9.292], [6.418, 5.698, 6.692], [5.719, 9.681, 8.364], [2.753, 10.366, 11.565], [0.945, 8.65, 12.429], [4.353, 1.982, 8.371], [0.433, 1.247, 6.309], [5.031, 0.62, 6.261], [8.786, 10.09, 6.699], [10.212, 9.771, 12.193], [5.238, 8.52, 10.74], [3.608, 8.099, 12.702], [1.553, 7.498, 9.203], [9.752, 8.802, 6.436], [9.444, 0.815, 5.847], [1.853, 4.984, 5.87], [8.124, 4.0, 14.408], [10.512, 5.21, 10.423], [5.231, 8.25, 12.339], [8.948, 2.582, 14.261], [2.522, 2.174, 12.6], [6.856, 1.757, 11.147], [6.673, 1.54, 12.726], [0.121, 3.906, 9.44], [8.699, 10.322, 8.314], [7.54, 8.323, 9.585], [6.324, 5.031, 10.911], [4.756, 4.764, 13.231], [0.28, 6.641, 9.694], [1.511, 1.738, 10.011], [2.088, 3.343, 7.804], [0.769, 5.268, 11.84], [8.322, 9.756, 9.769], [4.476, 3.142, 9.522], [7.96, 2.896, 10.781], [9.273, 5.14, 14.618], [5.295, 6.881, 6.835], [0.596, 0.503, 15.38], [8.018, 0.467, 23.159], [7.69, 9.217, 21.345], [5.063, 5.895, 19.077], [7.768, 0.436, 17.582], [1.216, 7.486, 19.496], [10.459, 0.472, 23.108], [5.161, 9.224, 21.149], [3.964, 0.36, 18.725], [2.215, 4.168, 17.561], [1.328, 3.967, 21.634], [2.767, 3.966, 23.161], [5.208, 7.472, 23.107], [9.164, 5.717, 22.734], [8.948, 5.449, 17.082], [8.018, 3.967, 23.163], [2.441, 2.217, 21.346], [10.345, 2.12, 19.033], [5.811, 9.503, 15.342], [3.021, 5.763, 16.371], [7.452, 3.931, 17.673], [4.138, 0.031, 15.333], [2.768, 0.466, 23.16], [0.737, 4.207, 15.768], [1.149, 2.293, 17.408], [1.06, 0.464, 19.481], [7.69, 2.218, 21.347], [3.912, 5.716, 22.735], [3.913, 9.216, 22.734], [6.578, 3.969, 21.635], [9.136, 9.35, 17.186], [10.001, 5.675, 19.112], [10.357, 9.194, 18.92], [2.44, 9.217, 21.346], [0.717, 5.861, 17.49], [6.283, 7.493, 19.54], [8.908, 3.912, 19.156], [1.036, 3.96, 19.409], [7.391, 4.622, 13.117], [6.076, 3.987, 19.454], [9.05, 2.189, 17.153], [3.786, 2.983, 17.744], [5.05, 2.073, 18.994], [1.327, 0.467, 21.635], [9.164, 2.218, 22.736], [10.459, 3.972, 23.104], [10.413, 2.224, 21.15], [7.386, 0.252, 15.501], [8.019, 7.467, 23.16], [1.328, 7.467, 21.632], [9.163, 9.217, 22.735], [2.768, 7.466, 23.158], [10.412, 9.226, 21.148], [10.412, 5.726, 21.149], [5.17, 9.317, 19.077], [4.117, 7.81, 18.252], [9.099, 0.467, 19.128], [2.313, 7.2, 17.725], [2.44, 5.716, 21.346], [10.431, 2.258, 15.712], [6.578, 7.467, 21.634], [6.436, 0.457, 19.522], [6.577, 0.467, 21.634], [6.495, 2.127, 17.619], [7.691, 5.716, 21.348], [10.459, 7.472, 23.105], [9.163, 7.461, 19.084], [3.913, 2.216, 22.736], [5.163, 2.223, 21.152], [5.208, 3.971, 23.107], [5.209, 0.469, 23.106], [5.162, 5.726, 21.15], [9.891, 6.662, 13.071], [10.464, 9.115, 15.716], [8.102, 0.762, 13.798], [6.2, 5.554, 17.489], [7.594, 7.463, 17.331], [6.067, 7.592, 15.498], [5.1, 5.607, 15.449], [0.343, 0.752, 12.119], [2.528, 0.45, 16.959], [3.142, 5.486, 18.853], [10.522, 7.098, 15.314], [6.313, 9.463, 17.431], [7.078, 3.939, 15.616], [1.308, 8.936, 17.306], [4.436, 1.031, 13.208], [2.764, 4.366, 12.256]]}, "run_times": ["melt and quench of 2 cells with the learned potential PET-MAD, 64 runs (160 atoms): 1,933 to 5,438 s each on 4 vCPUs (AMD EPYC, Intel Xeon).", "r²SCAN relaxation, 127 runs (160 atoms): 93 to 488 s each on 16 vCPUs (AMD EPYC, Intel Xeon).", "HSE06 single point, 4 runs (160 atoms): 426 to 916 s each on 16 vCPUs (AMD EPYC, Intel Xeon)."]}